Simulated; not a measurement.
{"formula": "La2RuAl3", "space_group": "R-3m", "property": "orbital make-up of the electronic states", "method": {"name": "r²SCAN, with Löwdin's projections of the states", "program": "our DFT code", "known_error": "In our tests on 61 crystals, our DFT code and VASP agreed within 0.05 eV on a centre and 1 point on a share nine times in ten, but another choice of orbitals often changes a share by 10 to 60% of itself, and typically moves a centre by 0.1 eV, or by 0.3 for an early metal's d and 0.7 for a metal's p."}, "notes": ["Our DFT code projects the states on free atoms' orbitals, made orthogonal by Löwdin's method, and our own script averages over energy, so counts and shares are approximate.", "A shell's centre is the mean energy of the middle 80% of its filled states, over all its element's atoms, and its marks are the means around their 10% and 90% points. Its count includes its share of the bonds, so a formally empty shell has one too.", "Energies are from the Fermi level, and states are counted down to −12 eV, or −17 for La 5d and Al 3p. A shell may have gaps between its marks, so its centre is a mean and needn't be a level. Weight in a distant band can pull a mark far out, and the centre too.", "Densities of states are of both spins, and are converged to about 5%, except beside narrow peaks and in dips. Those at the Fermi level are averaged over about 0.1 eV, so beside a steep edge they take in its tail.", "The rest of the states lies in shells that aren't named, such as most elements' outer s, or in no orbital, as between the atoms. Most metals' empty p shells aren't projected on, so their neighbours' counts and shares take in part of that weight.", "The d shell of La is wide enough to take in part of the neighbours' states, so its weight in the filled states and at the Fermi level can be too high.", "The f shell of La is empty in the free atom, so its count is mixed in from other states, and its weight in the filled states and at the Fermi level depends much on the projection."], "values": {"filled_shells": {"La 5d": {"electrons_per_atom": 2.3, "centre_eV": -2.11, "lower_mark_eV": -5.6, "upper_mark_eV": -0.4}, "La 4f": {"electrons_per_atom": 0.2, "centre_eV": -1.24, "lower_mark_eV": -3.5, "upper_mark_eV": -0.2}, "Ru 4d": {"electrons_per_atom": 7.4, "centre_eV": -1.67, "lower_mark_eV": -3.2, "upper_mark_eV": -0.5}, "Al 3p": {"electrons_per_atom": 2.0, "centre_eV": -2.59, "lower_mark_eV": -6.3, "upper_mark_eV": -0.6}}, "states_at_the_fermi_level_per_eV_per_atom": 0.67, "mean_states_per_eV_per_atom_in_ranges_from_the_fermi_level": {"−1.5 to 0 eV": 0.79, "−0.3 to 0 eV": 0.79, "0 to 0.3 eV": 0.5, "0 to 1.5 eV": 0.74}, "shares_at_the_fermi_level_percent": {"La 5d": 31, "Ru 4d": 29, "Al 3p": 25, "La 4f": 5, "the rest": 10}, "states_at_the_fermi_level_per_eV_per_atom_of_its_element": {"La 5d": 0.62, "La 4f": 0.11, "Ru 4d": 1.15, "Al 3p": 0.33}}, "structure": {"cell": {"a": 5.618, "c": 13.73}, "sites": [["La", "6c", 0, 0, 0.3739], ["Ru", "3a", 0, 0, 0], ["Al", "9d", 0.5, 0, 0.5]], "relaxed_in": "r²SCAN", "starting_structure": "a calculated one from the Alexandria database"}, "ground_state": {"method": "r²SCAN", "program": "our DFT code", "energy_above_hull_meV_per_atom": 71, "magnetic_order": "none"}, "notes_on_the_results": {"notes": ["Within 1.5 eV of the Fermi level the density of states, per eV and atom and averaged over about 0.1 eV, is highest (1.18) at +1.35 eV. Within 1.5 eV of the Fermi level it is lowest (0.40) at +0.30 eV.", "The remaining notes are on the crystal's structure and ground state.", "The crystal lies 71 meV per atom above another structure of this formula, one from Alexandria in space group P6_3/mmc."]}, "run_times": {"this_property": ["Our DFT code, r²SCAN single point with density of states (6 atoms, 8×8×8 k-mesh, 14×14×14 k-mesh for the density of states): 13 s on 16 vCPUs (Intel Xeon)."]}}